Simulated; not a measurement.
{"formula": "TmMn12", "space_group": "I-4m2", "property": "dilute substitutional solute", "of": {"solute": "Ta"}, "method": {"name": "r²SCAN supercell, relaxed in a fixed cell and corrected for its strain", "program": "our DFT code", "known_error": "In pure non-magnetic metals, plain r²SCAN missed 22 measured heats of solution by 0.13 eV on average and up to 0.5, 32 changes of volume by 0.6 Å³ and up to 3.8, with transition metals' the worst, and 18 bindings with a vacancy by 0.07 eV and up to 0.2, and all three heats at saturation were 0.3 to 0.7 eV too high; no compound was checked; no magnet was checked in this functional."}, "notes": ["One atom of Ta took the place of one of Mn or Tm in an antiferromagnetic supercell of 52 atoms that repeats every 10.0 Å, and the atoms were relaxed in the fixed cell. Each of four unlike sites was calculated.", "An element's sites are numbered in the order in which the structure lists them.", "The remaining notes are on the crystal's structure and ground state.", "Tm is calculated as trivalent, with its 4f electrons held in the core, so their moment and levels are left out. Its PAW file is pslibrary's, regenerated with an added f projector that was set by agreement with VASP.", "A non-collinear magnetic order, of which none was calculated, may be lower.", "r²SCAN can give a metal moments that are too large, or that the real one lacks, and can choose the wrong order.", "r²SCAN's large moments on Mn made several metals' volumes over 5% too large in our tests."], "caution": "The crystal's structure or ground state is in some doubt; see the notes after the results.", "values": {"replaces": "Mn", "site": ["Mn", "8i", 0.3513, 0, 0.0354], "heat_of_solution_from_its_element_eV": 0.33, "chemical_potential_of_the_replaced_atom_for_that_heat_from_its_element_eV": 0.0, "heat_of_solution_at_saturation_eV": 0.59, "change_of_volume_Å3_per_solute_atom": -1.4, "solute_moment_μB": 0.4}, "structure": {"cell": {"a": 9.02, "c": 5.023}, "sites": [["Tm", "2a", 0, 0, 0], ["Mn", "8h", 0.2465, 0.7465, 0.25], ["Mn", "8i", 0.222, 0, 0.5274], ["Mn", "8i", 0.3513, 0, 0.0354]], "relaxed_in": "r²SCAN", "starting_structure": "a calculated one from the Materials Project"}, "ground_state": {"method": "r²SCAN", "program": "our DFT code", "energy_above_hull_meV_per_atom": 3, "magnetic_order_without_4f_moments": "antiferromagnetic", "kind_of_order_is_decided_in_this_method": false}, "notes_on_the_results": {"notes": ["Its heat of solution on Mn3 is 0.33 eV, counted from bcc Ta (space group Im-3m). That is for the growth of the host that favours the solute most, with a chemical potential, counted from the element at 0 K, of 0.00 eV for Mn, in equilibrium with elemental Mn. The heat would be 0.59 eV on Mn2, 1.08 eV on Mn1 and 1.77 eV on Tm, in the growth that favours each. At saturation the heat on Mn3 is 0.59 eV, with chemical potentials, counted from the elements at 0 K, of −0.26 eV for Ta and 0.00 eV for Mn, in equilibrium with elemental Mn and solid TaMn (structure by analogy). That heat depends on how stable solid TaMn really is, for which only a predicted structure was used. The higher the heat at saturation, the less dissolves.", "With the Ta on Mn3, relaxing moves the nearest atoms: 11 Mn by between 0.08 Å inwards and 0.16 Å outwards; 1 Tm by 0.11 Å inwards. The Ta ends 0.23 Å off the site, and as nearest neighbours has 13 Mn at 2.51 to 3.21 Å and 1 Tm at 3.25 Å. By the cell's stress and the host's bulk modulus, each atom of Ta would shrink the crystal by 1.4 Å³, or 9% of a mean atom's volume. The Ta has a moment of 0.43 μB. A real solute's may fluctuate or be screened, which this calculation can't show, and its size and heat depend on it. The cell has a net moment of 5.36 μB, along the solute's.", "On Mn2 the Ta would change the volume by +2.6 Å³, has a moment of 0.69 μB, and has 10 Mn at 2.55 to 2.86 Å and 1 Tm at 3.06 Å. On Mn1 it would change the volume by +4.3 Å³, has a moment of 0.58 μB, and has 10 Mn at 2.51 to 2.85 Å. On Tm it would change the volume by −16.4 Å³, has next to no moment, and has 20 Mn at 3.05 to 3.38 Å.", "No site between the atoms was calculated. Each cell was relaxed again after the Ta had been pushed 0.3 Å off its place, so that no symmetry could hold it. That lowered the cell's energy by 0.06 eV for the lone Ta on Mn3, and the results above are for that form. A lower form may still have been missed. Zero-point motion and the entropy of vibrations are left out. The 4f electrons of Tm are held in the core, so their moments are left out, and their number can't change.", "The remaining notes are on the crystal's structure and ground state.", "The crystal's relaxation began in space group I4/mmm with 13 atoms in the primitive cell, and didn't keep that symmetry.", "The magnetic order is undecided, since the runs disagree on how the lowest states rank.", "Against the structure on which the magnetic orders were first compared, the lowest one's relaxation strains the crystal by up to 1.9% and shifts atoms by up to 0.18 Å."]}, "run_times": {"this_property": ["Choice of a supercell: 2 s on 16 vCPUs (AMD EPYC).", "Our DFT code, r²SCAN single point, 17 runs (spin-polarised): from 83 s (52 atoms, 3×3×3 k-mesh) to 17 min (52 atoms, 192 k-points) on 16 vCPUs (Intel Xeon), summing to 82 min.", "Our DFT code, r²SCAN single point (52 atoms, 192 k-points, spin-polarised): 14 min on 32 vCPUs (Intel Xeon).", "Our DFT code, r²SCAN relaxation in a fixed cell, 13 runs (52 atoms, 3×3×3 k-mesh, spin-polarised): from 2.2 min (6 steps) to 12 min (7 steps) on 16 vCPUs, summing to 62 min.", "Together these used 46 vCPU-hours.", "Its runs, timed or not, include those on the perfect crystal, but not any shared ones behind its elements' energies and its competing phases."]}}